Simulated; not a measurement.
{"formula": "ScRhAl5", "space_group": "P4/mmm", "property": "relaxed structure and formation energy", "method": {"name": "r²SCAN", "program": "dft", "known_error": "On alloys and other crystals with few anions or none in our tests, it missed measured formation enthalpies by 0.05 eV per atom and volumes by 1.5% on average. Its competing phases and elements may have used one too. Put on one zero, their energies agreed within 0.13 meV per atom in nine of ten, but about one magnetic run in fifty ended in another state."}, "notes": ["A learned potential took the relaxation's first steps, and DFT finished it. No distortion of lower symmetry was looked for, except any that an order of spins or orbitals brings, so the crystal may be unstable against one.", "The hull is built from a list of measured and predicted phases of these elements, in the same method. Most of those were relaxed by a learned potential and then loosely by DFT, which in a few left the potential's cell as it was.", "In our tests the cohesive energies of 22 transition metals missed by 0.4 eV per atom on average, and a compound carries its elements' errors in proportion.", "The states at the Fermi level are averaged over about 0.1 eV.", "A label such as Al1 counts that element's sites, in the structure's order.", "The formation energy is relative to hcp Sc (ferromagnetic in r²SCAN, unlike the real metal; the moments lower that metal by about 40 meV per Sc atom), fcc Rh and fcc Al.", "Our list of phases has no other structure of this formula, so none was compared."], "values": {"formation_energy_eV_per_atom": -0.671, "energy_above_hull_meV_per_atom": 0, "cohesive_energy_eV_per_atom": 4.59, "band_gap_eV": 0.0, "states_at_fermi_level_per_eV_per_atom": 0.3, "unenhanced_sommerfeld_coefficient_mJ_per_K2_per_mol_of_atoms": 0.7, "density_g_per_cm3": 3.98, "volume_Å3_per_atom": 16.87, "magnetic_order": "none", "dimensions_of_bonding": 3, "is_polar": false, "nearest_neighbours_Å": {"Rh–Al": 2.5, "Al–Al": 2.72, "Sc–Al": 2.89}, "neighbours": {"Sc": "12 Al (8 at 2.89 and 4 at 2.97 Å) and 2 Rh at 3.36 Å", "Rh": "8 Al at 2.50 Å and 2 Sc at 3.36 Å", "Al1": "8 Al at 2.89 Å and 4 Sc at 2.97 Å [cuboctahedron]", "Al2": "2 Rh at 2.50 Å, 7 Al (1 at 2.72, 2 at 2.89 and 4 at 2.97 Å) and 2 Sc at 2.89 Å"}, "lowest_mixture_of_other_formulas": [{"formula": "ScAl3", "space_group": "Pm-3m", "share_of_atoms": 0.444, "formation_energy_eV_per_atom": -0.481, "structure_is_from": "the Materials Project"}, {"formula": "Rh2Al5", "space_group": "P6_3/mmc", "share_of_atoms": 0.333, "formation_energy_eV_per_atom": -0.797, "structure_is_from": "the Materials Project"}, {"formula": "Sc2Rh3Al9", "space_group": "C2/c", "share_of_atoms": 0.222, "formation_energy_eV_per_atom": -0.859, "structure_is_from": "Alexandria"}], "energy_above_that_mixture_meV_per_atom": 0}, "structure": {"cell": {"a": 4.194, "c": 6.712}, "sites": [["Sc", "1a", 0, 0, 0], ["Rh", "1b", 0, 0, 0.5], ["Al", "1c", 0.5, 0.5, 0], ["Al", "4i", 0, 0.5, 0.2973]], "relaxed_in": "r²SCAN", "before_relaxation": {"source": "a calculated one from the Open Quantum Materials Database", "space_group": "P4/mmm", "cell": {"a": 4.215, "c": 6.753}, "sites": [["Sc", "1a", 0, 0, 0], ["Rh", "1b", 0, 0, 0.5], ["Al", "1c", 0.5, 0.5, 0], ["Al", "4i", 0, 0.5, 0.2961]]}}, "notes_on_the_results": {"notes": ["The relaxed crystal is itself among the listed phases, one from OQMD.", "No lower state came from starting with parallel or opposed spins."]}, "run_times": {"relaxation_and_ground_state": ["The learned potential PET-MAD, first guess at the structure, which DFT may not use (7 atoms): 12 s on 4 vCPUs (AMD EPYC).", "r²SCAN single point, 10 runs: from 5 s (7 atoms, 72 k-points, spin-polarised) to 19 s (14 atoms, 144 k-points, spin-polarised, light settings) on 4 vCPUs (AMD EPYC), summing to 99 s.", "r²SCAN relaxation (7 atoms, 384 k-points, 5 steps): 12 s on 4 vCPUs (AMD EPYC).", "r²SCAN relaxation (7 atoms, 720 k-points, 4 steps): 6 s on 16 vCPUs (AMD EPYC).", "r²SCAN single point with band energies (7 atoms, 384 k-points, bands at 186 k-points): 11 s on 4 vCPUs (AMD EPYC).", "Together these used 11 vCPU-minutes."]}}